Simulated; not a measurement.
{"formula": "LiDyRhSb", "space_group": "F-43m", "property": "effective masses", "method": {"name": "r²SCAN without spin–orbit coupling or phonons, as the bare bands' conductivity masses, averaged over each edge's carriers at 300 K", "program": "Our DFT code and BoltzTraP2 26.3.1", "known_error": "We have no test on the edges of a gap that may lie between d levels, whose masses depend strongly on the functional."}, "notes": ["The distance to the next band is the least at one k-point, among the states within 0.1 eV of the edge.", "Real 4f levels, which are left out, can lie within the gap, and then take the place of a band edge.", "Coordinates of k are in the reciprocal axes of the conventional cell.", "The remaining notes are on the crystal's structure and ground state.", "Dy is calculated as trivalent, with its 4f electrons held in the core, so their moment and levels are left out. Its PAW file is pslibrary's, regenerated with an added f projector that was set by agreement with VASP.", "The ground state's values with spin–orbit coupling are our DFT code's without it, plus the changes that VASP finds in r²SCAN, since our DFT code can't add it with our PAW files that hold 4f electrons in the core."], "caution": "The crystal's structure or ground state is in some doubt; see the notes after the results.", "values": {"electron_mass_mₑ": 0.38, "electron_density_of_states_mass_mₑ": 1.4, "effective_density_of_conduction_states_at_300_K_per_cm3": 4.1e+19, "conduction_bottom_at": "near k = (0.28, 0, 0)", "distance_to_the_next_conduction_band_eV": 0.79, "hole_mass_mₑ": 0.32, "hole_density_of_states_mass_mₑ": 1.9, "effective_density_of_valence_states_at_300_K_per_cm3": 6.5e+19, "valence_top_at": "near k = (0.21, 0.21, 0)", "distance_to_the_next_valence_band_eV": 0.23}, "structure": {"cell": {"a": 6.601}, "sites": [["Li", "4a", 0, 0, 0], ["Dy", "4c", 0.25, 0.25, 0.25], ["Rh", "4b", 0.5, 0.5, 0.5], ["Sb", "4d", 0.75, 0.75, 0.75]], "relaxed_in": "r²SCAN", "starting_structure": "a calculated one from the Alexandria database"}, "ground_state": {"method": "r²SCAN", "program": "our DFT code", "energy_above_hull_meV_per_atom": 25, "magnetic_order_without_4f_moments": "none"}, "notes_on_the_results": {"notes": ["The remaining notes are on the crystal's structure and ground state.", "Without spin–orbit coupling, a narrow gap in r²SCAN of a compound of Sb, Te, Hg or Tl can be too wide as well as too narrow."]}, "run_times": {"this_property": ["Our DFT code, r²SCAN single point with band energies, 7 runs (4 atoms, 7×7×7 k-mesh): from 6 s (bands at 1 k-point) to 17 s (bands at 320 k-points) on 4 vCPUs (Intel Xeon), summing to 95 s.", "BoltzTraP2, band interpolation and Boltzmann transport (4 atoms, 5 bands, 613 irreducible k-points): 34 s on 4 vCPUs (AMD EPYC).", "Together these used 8.6 vCPU-minutes."]}}